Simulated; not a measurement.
{"formula": "PbMoP2O8", "space_group": "C2/c", "property": "effective masses", "method": {"name": "r²SCAN+U without spin–orbit coupling or phonons, as the bare bands' conductivity masses, averaged over each edge's carriers at 300 K", "program": "The DFT code and BoltzTraP2 26.3.1"}, "notes": ["A carrier's mass is the harmonic mean over directions.", "The distance to the next band is the least at one k-point, among the states within 0.1 eV of the edge.", "Spin–orbit coupling on its heavy atoms can change the masses markedly.", "The moments are held in their order, which a real crystal may have lost at 300 K. Another order, even of nearly the same energy, can halve or double a heavy mass.", "Values are capped at 50 mₑ. A heavier mass is only rough, and the interpolation's noise can make it far too light.", "These masses can depend strongly on the U, and with the same U two codes differed by a quarter in one of our tests. Real carriers in such a crystal may hop as small polarons, which are left out.", "The remaining notes are on the crystal's structure and ground state.", "The gap in r²SCAN+U may be too narrow, but a U on Mo or W can also open a gap in a crystal that is really a metal.", "r²SCAN+U can choose the wrong magnetic order, or give one to a crystal that really has none."], "caution": "Some of these results are doubtful; see the notes after them.", "values": {"electron_mass_mₑ": 11, "electron_masses_by_direction_mₑ": {"along c": 5.0, "normal to the bc plane": 14, "along b": "over 50"}, "electron_density_of_states_mass_mₑ": 8.6, "effective_density_of_conduction_states_at_300_K_per_cm3": 6.3e+20, "distance_to_the_next_conduction_band_of_its_spin_eV": 0.0, "hole_mass_mₑ": 7.6, "hole_masses_by_direction_mₑ": {"at 15° from the normal to the bc plane": 2.6, "across that direction": "over 50"}, "hole_density_of_states_mass_mₑ": 9.9, "effective_density_of_valence_states_at_300_K_per_cm3": 7.8e+20, "distance_to_the_next_valence_band_of_its_spin_eV": 0.0}, "structure": {"cell": {"a": 14.164, "b": 14.269, "c": 6.597, "beta": 102.2}, "sites": [["Pb", "8f", 0.1258, 0.1155, 0.4587], ["Mo", "8f", 0.1332, 0.3582, 0.814], ["P", "8f", 0.1126, 0.4039, 0.3034], ["P", "8f", 0.1269, 0.1345, 0.963], ["O", "4e", 0, 0.4252, 0.25], ["O", "4e", 0, 0.6299, 0.25], ["O", "8f", 0.0447, 0.1342, 0.0824], ["O", "8f", 0.1194, 0.215, 0.8036], ["O", "8f", 0.1276, 0.0444, 0.8372], ["O", "8f", 0.1365, 0.3446, 0.4992], ["O", "8f", 0.1382, 0.3489, 0.1267], ["O", "8f", 0.1596, 0.4992, 0.3327], ["O", "8f", 0.22, 0.1488, 0.1321]], "relaxed_in": "r²SCAN+U (U = 2.7 eV on Mo)", "starting_structure": "a measured one from the Crystallography Open Database"}, "ground_state": {"method": "r²SCAN+U", "program": "dft", "energy_above_hull_meV_per_atom": 0, "magnetic_order": "antiferromagnetic"}, "notes_on_the_results": {"notes": ["Electrons: 5.00 mₑ along c, 13.8 normal to the bc plane and 14000 along b, with a harmonic mean of 11.0. Their density-of-states mass, with all bands and valleys, is 8.61 mₑ. Two bands of one spin meet at the edge, to within 5 meV.", "Holes: 2.59 mₑ at 15° from the normal to the bc plane and over 200 across that direction, with a harmonic mean of 7.63. Their density-of-states mass, with all bands and valleys, is 9.86 mₑ. At the edge's own wavevector, the next band of its spin lies 0.14 eV lower. Among the states within 0.1 eV of the edge, that vertical distance falls to zero.", "The magnetic cell is twice as large as the crystal's primitive cell. That folds the bands, so the next band can be the same one, brought from another wavevector."], "on_the_method": {"known_error": "We have no test on magnets or on bands as narrow as its electrons' and holes', whose masses depend strongly on the functional and the U, and whose real carriers often hop as small polarons."}}, "run_times": {"this_property": ["r²SCAN+U single point with band energies, 8 runs (96 atoms, 40 k-points, spin-polarised): from 83 s (bands at 2 k-points) to 13 min (bands at 160 k-points) on 16 vCPUs (AMD EPYC), summing to 69 min.", "BoltzTraP2, band interpolation and Boltzmann transport (96 atoms, 16 bands, 306 irreducible k-points): 3 s on 4 vCPUs (AMD EPYC).", "Together these used 18 vCPU-hours."]}}